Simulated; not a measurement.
{"formula": "Sr3As14", "space_group": "P2_1/c", "property": "relaxed structure and formation energy", "method": {"name": "r²SCAN+rVV10", "program": "dft"}, "notes": ["A learned potential took the relaxation's first steps, and DFT finished it. No distortion of lower symmetry was looked for, except any that an order of spins or orbitals brings, so the crystal may be unstable against one.", "The hull is built from a list of measured and predicted phases of these elements, in the same method. Most of those were relaxed by a learned potential and then loosely by DFT, which in a few left the potential's cell as it was.", "A label such as Sr1 counts that element's sites, in the structure's order.", "The formation energy is relative to fcc Sr (ferromagnetic in r²SCAN+rVV10, unlike the real metal; the moments lower that metal by about 8 meV per Sr atom) and grey As.", "Our list of phases has no other structure of this formula, so none was compared.", "The gap in r²SCAN+rVV10 is typically 20 to 30% too narrow, by our tests."], "structure": {"cell": {"a": 6.688, "b": 13.432, "c": 11.88, "beta": 123.93}, "sites": [["Sr", "2a", 0, 0, 0], ["Sr", "4e", 0.1994, 0.1627, 0.3796], ["As", "4e", 0.0228, 0.1418, 0.6368], ["As", "4e", 0.2509, 0.2222, 0.1298], ["As", "4e", 0.2725, 0.5097, 0.1859], ["As", "4e", 0.3002, 0.0773, 0.8757], ["As", "4e", 0.342, 0.7136, 0.7209], ["As", "4e", 0.3518, 0.6809, 0.5223], ["As", "4e", 0.4008, 0.5504, 0.8263]], "relaxed_in": "r²SCAN+rVV10", "before_relaxation": {"source": "a guess, made by putting other elements into another crystal's structure, and relaxing or resizing it with learned potentials", "space_group": "P2_1/c", "cell": {"a": 6.717, "b": 13.551, "c": 12.071, "beta": 123.2}, "sites": [["Sr", "2a", 0, 0, 0], ["Sr", "4e", 0.2365, 0.16, 0.3928], ["As", "4e", 0.0149, 0.1444, 0.64], ["As", "4e", 0.2478, 0.2247, 0.132], ["As", "4e", 0.2525, 0.5082, 0.1832], ["As", "4e", 0.2834, 0.0781, 0.8714], ["As", "4e", 0.3519, 0.7106, 0.7214], ["As", "4e", 0.3623, 0.675, 0.5267], ["As", "4e", 0.4099, 0.5475, 0.8195]]}}, "values": {"formation_energy_eV_per_atom": -0.503, "energy_above_hull_meV_per_atom": 24, "cohesive_energy_eV_per_atom": 3.37, "band_gap_eV": 1.29, "gap_is_direct": false, "least_direct_gap_eV": 1.39, "density_g_per_cm3": 4.92, "volume_Å3_per_atom": 26.04, "magnetic_order": "none", "dimensions_of_bonding": 3, "is_polar": false, "nearest_neighbours_Å": {"As–As": 2.38, "Sr–As": 3.19}, "neighbours": {"Sr1": "8 As at 3.26 to 3.35 Å [2 more As at 3.69 Å]", "Sr2": "9 As at 3.19 to 3.58 Å [1 more As at 3.85 Å]", "As1 and As3": "3 As at 2.41 to 2.52 Å and 1 Sr at 3.47 to 3.58 Å", "As2 and As7": "2 As at 2.41 to 2.45 Å (99 to 100° apart) and 3 Sr at 3.19 to 3.37 Å", "As4": "3 As (1 at 2.38, 1 at 2.45 and 1 at 2.52 Å) and 2 Sr at 3.26 and 3.56 Å", "As5": "3 As (1 at 2.43, 1 at 2.44 and 1 at 2.45 Å) and 1 Sr at 3.53 Å", "As6": "2 As at 2.38 and 2.44 Å (99° apart) and 2 Sr at 3.29 and 3.30 Å"}, "lowest_mixture_of_other_formulas": [{"formula": "SrAs3", "space_group": "C2/m", "share_of_atoms": 0.706, "formation_energy_eV_per_atom": -0.746, "structure_is_from": "the Materials Project"}, {"formula": "As", "share_of_atoms": 0.294}], "energy_above_that_mixture_meV_per_atom": 24}, "notes_on_the_results": {"notes": ["Through its 8 As, Sr1 shares edges with 4 Sr, and corners with 4 Sr. Through its 9 As, Sr2 shares edges with 3 Sr, and corners with 4 Sr.", "The relaxed crystal is itself among the listed phases, one built by analogy with a form of Ba₃As₁₄.", "No moments survive from a start with parallel spins.", "The band gap is indirect, from a point near k = (0.38, 0, −0.37) to a point near k = (0.47, 0, −0.14). At their nearest, the two edges' k-points lie 0.22 Å⁻¹ apart. The least direct gap lies at a point near k = (0.46, 0, −0.19). Here k is in the reciprocal axes of the conventional cell."], "on_the_method": {"known_error": "On compounds with a large volume per atom in our tests, it missed measured formation enthalpies by 0.06 eV per atom and volumes by 1.7% on average. Its competing phases and elements may have used any of our builds. Put on one zero, their energies agreed within 0.13 meV per atom in nine of ten, but about one magnetic run in fifty ended in another state."}}, "run_times": {"relaxation_and_ground_state": ["The learned potential PET-MAD, first guess at the structure, which DFT may not use (34 atoms): 15 s on 4 vCPUs (AMD EPYC).", "r²SCAN+rVV10 single point, 2 runs (34 atoms): 13 s (12 k-points, spin-polarised) and 14 s (48 k-points) on 16 vCPUs (AMD EPYC).", "r²SCAN+rVV10 relaxation (34 atoms, 12 k-points, 9 steps): 20 s on 16 vCPUs (AMD EPYC).", "r²SCAN+rVV10 single point with band energies, 4 runs (34 atoms, 12 k-points): from 22 s (bands at 14 k-points) to 53 s (bands at 42 k-points) on 16 vCPUs, summing to 2.5 min.", "Together these used 54 vCPU-minutes."]}}